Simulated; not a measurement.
{"formula": "La4GeTe2Se", "space_group": "P2/m", "property": "band gap", "method": {"name": "HSE06, without phonons or spin–orbit coupling, but for the values that name the coupling", "program": "dft", "known_error": "In our tests HSE06 closed several narrow gaps, of up to 0.3 eV, and an optical one of 0.75 eV. A zero can also be false where the real crystal has a lower symmetry."}, "notes": ["The calculation keeps the crystal's symmetry, so it could miss a gap that needs orbitals or charges to order, or atoms to pair."], "structure": {"cell": {"a": 7.679, "b": 4.443, "c": 7.854, "beta": 109.14}, "sites": [["La", "2m", 0.2518, 0, 0.7737], ["La", "2n", 0.237, 0.5, 0.2256], ["Ge", "1a", 0, 0, 0], ["Te", "1f", 0, 0.5, 0.5], ["Te", "1g", 0.5, 0, 0.5], ["Se", "1e", 0.5, 0.5, 0]], "relaxed_in": "r²SCAN+rVV10", "starting_structure": "a calculated one from the Alexandria database"}, "values": {"band_gap_eV": 0.0, "band_gap_with_spin_orbit_eV": 0.0}, "ground_state": {"method": "r²SCAN+rVV10", "program": "dft", "energy_above_hull_meV_per_atom": 1, "band_gap_eV": 0.0, "band_gap_with_spin_orbit_eV": 0.0, "magnetic_order": "none"}, "notes_on_the_results": {"notes": ["When HSE06 is made self-consistent with spin–orbit coupling, there is still no gap."]}, "run_times": {"this_property": ["HSE06 single point with band energies (8 atoms, 54 k-points, bands at 12 k-points): 27 s on 16 vCPUs (AMD EPYC).", "r²SCAN+SOC single point with band energies (8 atoms, 120 k-points, with a search for the band edges over many further k-points): 21 s on 16 vCPUs (AMD EPYC).", "HSE06+SOC single point with band energies (8 atoms, 54 k-points, bands at 3 k-points): 1.9 min on 32 vCPUs (AMD EPYC).", "r²SCAN single point (8 atoms, 36 k-points): 10 s on 4 vCPUs (AMD EPYC).", "r²SCAN single point (8 atoms, 336 k-points): 13 s on 16 vCPUs (AMD EPYC).", "r²SCAN single point with band energies (8 atoms, 200 k-points, bands at 265 k-points): 15 s on 16 vCPUs (AMD EPYC).", "Together these used 82 vCPU-minutes."]}}